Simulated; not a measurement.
{"formula": "Hg3(SeO4)(TeO3)2", "space_group": "P2_1", "property": "spin–orbit splittings at the band edges", "method": {"name": "r²SCAN with spin–orbit coupling", "program": "dft", "known_error": "In our tests on 11 semiconductors with no atom heavier than tellurium, r²SCAN's split-off energies were typically 5% under the measured ones (in Carrier and Wei, arXiv:cond-mat/0403409), while its gaps are usually too narrow, and its spin splittings have had only one test against measurement (Sakano et al., arXiv:1205.3005)."}, "notes": ["The bands, and so the gap, were made self-consistent with spin–orbit coupling, with no atom moved.", "Coordinates of k are in the reciprocal axes of the conventional cell.", "The remaining notes are on the crystal's structure and ground state.", "The gap in r²SCAN+rVV10 is typically 20 to 30% too narrow, by our tests."], "structure": {"cell": {"a": 8.344, "b": 5.428, "c": 11.231, "beta": 109.59}, "sites": [["Hg", "2a", 0.0081, -0.0049, 0.3709], ["Hg", "2a", 0.0113, 0.026, 0.8858], ["Hg", "2a", 0.3051, 1, 0.6989], ["Te", "2a", 0.2786, 0.4853, 0.4456], ["Te", "2a", 0.3041, 0.5286, 0.9465], ["Se", "2a", 0.3513, 1.0073, 0.2154], ["O", "2a", 0.086, 0.3758, 0.3123], ["O", "2a", 0.1209, 0.6634, 0.9868], ["O", "2a", 0.147, 0.6878, 0.5161], ["O", "2a", 0.1637, 0.3323, 0.8097], ["O", "2a", 0.2235, 0.8368, 0.2676], ["O", "2a", 0.2623, 0.1907, 0.5314], ["O", "2a", 0.243, 0.1867, 0.0978], ["O", "2a", 0.3217, 0.8235, 0.8638], ["O", "2a", 0.4689, 0.1809, 0.334], ["O", "2a", 0.4761, 0.8221, 0.1689]], "relaxed_in": "r²SCAN+rVV10", "starting_structure": "a calculated one from the Materials Project"}, "values": {"r²SCAN_gap_without_the_coupling_eV": 2.66, "r²SCAN_gap_with_the_coupling_eV": 2.6, "valence_top_at": "near k = (0.08, 0, −0.08)", "conduction_bottom_at": "zone-boundary point k = (0.5, 0, 0)", "valence_spin_splitting_meV": 18, "valence_spin_splitting_coefficient_α_eV_Å": 0.15, "conduction_spin_splitting_meV": 0, "conduction_spin_splitting_coefficient_α_eV_Å": 0.07}, "ground_state": {"method": "r²SCAN+rVV10", "program": "dft", "energy_above_hull_meV_per_atom": 40, "magnetic_order": "none"}, "notes_on_the_results": {"notes": ["Without the coupling, neither edge is a threefold level that lies clear of the other bands, so no split-off energy is given.", "Spins at the valence edge: the band's two branches lie 18 meV apart. The edge lies 0.068 Å⁻¹ from Γ, where time reversal makes them meet, and 2.5 meV higher than the band there. Near Γ they part by 2αk, with a linear coefficient α of 0.15 eV Å along [2 0 −3] and under 0.05 across it. The spins keep mostly to one axis, roughly along [1 0 0]. Their component along it makes up 90% of their squared length, with each direction of k weighted by its splitting squared. Rashba's pattern makes up 28% of the spins' squared length, with the same weights.", "Spins at the conduction edge: the band's two branches lie within 1 meV of each other. Near the zone-boundary point k = (0.5, 0, 0) they part by 2αk, with a linear coefficient α of 0.07 eV Å along [0 1 0] and under 0.05 across it. The spins point towards the point or away from it, in a radial pattern, one way where k lies along [0 1 0] and the other way where it lies across that. Their component along any one axis makes up at most 64% of their squared length, with each direction of k weighted by its splitting squared. Rashba's pattern makes up 3% of the spins' squared length, with the same weights."]}, "run_times": {"this_property": ["r²SCAN single point (32 atoms, 24 k-points): 37 s on 4 vCPUs (AMD EPYC).", "r²SCAN single point (32 atoms, 96 k-points): 28 s on 16 vCPUs (AMD EPYC).", "r²SCAN single point with band energies, 2 runs (32 atoms, 24 k-points): 22 s (bands at 22 k-points) and 34 s (bands at 57 k-points) on 16 vCPUs (AMD EPYC).", "r²SCAN+SOC single point with band energies (32 atoms, 24 k-points, with a search for the band edges over many further k-points): 4.2 min on 16 vCPUs (AMD EPYC).", "Together these used 92 vCPU-minutes."]}}